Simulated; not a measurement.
{"formula": "MnPdZn2", "space_group": "I4/mmm", "property": "electric field gradients and quadrupole couplings", "method": {"name": "r²SCAN", "program": "our DFT code", "known_error": "In our tests on 74 crystals, none a known magnet or with a U, 83 quadrupole couplings lay typically 10% from the measured ones, but small ones can be far off, and in four salts with nearly degenerate d orbitals Fe's Mössbauer splittings were mostly 1.6 to 3 times too large."}, "notes": ["The gradients are for atoms at rest. Vzz is the tensor's principal value of largest size. A coupling is the size of eQVzz/h, for the isotope's tabulated quadrupole moment Q (Stone, IAEA, INDC(NDS)-0833, 2021).", "The gradient at Pd is what is left of large parts that cancel. In our repeats of gradients over 0.3 × 10²¹ V/m² that passed our other checks, our DFT code's and VASP's sizes differed by over a quarter at 3 of 36 sites of Pd and 12 of 55 of Pt.", "The gradients are those of the magnetic state, whose order, uneven filling of the orbitals or slight distortion can give a site a gradient or an asymmetry that the structure's symmetry forbids. Where it makes a site's atoms differ, the largest is given. An NQR line leaves out the hyperfine field of that order, which would split it.", "The remaining notes are on the crystal's structure and ground state.", "r²SCAN can give a metal moments that are too large, or that the real one lacks, and can choose the wrong order."], "caution": "Some of these results are doubtful; see the notes after them.", "structure": {"cell": {"a": 3.867, "c": 7.594}, "sites": [["Mn", "2a", 0, 0, 0], ["Pd", "2b", 0, 0, 0.5], ["Zn", "4d", 0, 0.5, 0.25]], "relaxed_in": "r²SCAN", "starting_structure": "a calculated one from the Open Quantum Materials Database"}, "values": {"sites": {"Mn": {"Vzz_1e21_V_per_m2": 4.72, "asymmetry": 0.02, "Vzz_axis": "along c", "isotope": "55Mn", "quadrupole_coupling_size_MHz": 37.7, "highest_NQR_line_MHz": 11.3}, "Pd": {"Vzz_1e21_V_per_m2": -2.94, "asymmetry": 0.39, "isotope": "105Pd", "quadrupole_coupling_size_MHz": 46.9, "highest_NQR_line_MHz": 13.7}, "Zn": {"Vzz_1e21_V_per_m2": -2.65, "asymmetry": 0.27, "isotope": "67Zn", "quadrupole_coupling_size_MHz": 7.81, "highest_NQR_line_MHz": 2.31}}}, "ground_state": {"method": "r²SCAN", "program": "our DFT code", "energy_above_hull_meV_per_atom": 0, "magnetic_order": "antiferromagnetic"}, "notes_on_the_results": {"notes": ["By Löwdin's projections, Mn's d orbitals hold 5.62 electrons, and dxy + dx²−y² − (dxz + dyz)/2 − dz² is +0.04, with z along the axis of Vzz. These counts move charge from anions to cations, so they compare only between sites with like neighbours, and to about 0.03 electron. A positive imbalance makes Vzz more positive, but uneven p orbitals, which aren't counted, often outweigh it.", "At Pd and Zn, a coarser mesh of k-points may change the gradient by up to a quarter, or by 0.04 × 10²¹ V/m² where it is small.", "The remaining notes are on the crystal's structure and ground state.", "In its magnetic order, a distortion strains the crystal by up to 1.9% and shifts atoms by up to 0.03 Å, which is averaged out in the structure that is given."]}, "run_times": {"this_property": ["Our DFT code, r²SCAN single point with electric field gradients, 2 runs (16 atoms, spin-polarised): 34 s (400 k-points) and 56 s (882 k-points) on 16 vCPUs (AMD EPYC).", "Our DFT code, r²SCAN single point (16 atoms, 1,152 k-points, spin-polarised): 1.7 min on 16 vCPUs (AMD EPYC).", "Together these used 52 vCPU-minutes."]}}